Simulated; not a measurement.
{"fragment": "SiH2I", "formula": "SiH2I", "covered_by": "Si*, 21 in the cell, or 16.9 a nm²", "face": "tetragonal MoSi₂(112)", "about": "Part of a network of reactions for the thermal atomic layer deposition of MoSi2 on itself. The slab was cut from the crystal at rev-vdW-DF2's lattice (a = 3.215, c = 7.867 Å), and is 8.3 Å thick, with its lowest 57% of atoms held and Si outermost. In rev-vdW-DF2 it had the lowest surface energy of 19 endings of 9 low-index faces that aren't polar, each in its smallest cell, at chemical potentials midway between those of the film's equilibria with its two neighbouring solids. In rev-vdW-DF2's tests of this slab with Cl, CO and an adatom, a finer k-mesh than the energies' moved an energy of adsorption by up to 0.02 eV (1.8%), a wider cell (where the site was the same) by 0.03 eV (2.3%), and more held layers by 0.09 eV (7.4%), where the percentages are of those energies' mean size. Its outer atoms shift off their symmetric places, in patterns that lie within 0.02 eV a cell of one another. The film is taken to be this form of the crystal, though it may grow in another, or be amorphous.", "method": "Plane-wave PAW DFT in our DFT code. rev-vdW-DF2 made the structures and vibrations, from starts that learned potentials proposed, and r²SCAN+rVV10, optB88-vdW and RPBE are single points on those structures. optB88-vdW is close kin to rev-vdW-DF2, so their agreement shows little. RPBE has no dispersion, so it binds large fragments too weakly, to the slab and to each other. A star marks what is adsorbed. Energies are electronic, with no zero-point energy unless they say so. PET-MAD ran with D3 dispersion. The slab is Mo24Si60, with its lowest 48 atoms held, in a cell of 1.24 nm² by 27.5 Å, with a dipole correction. Its k-mesh is 2×2 shifted for structures and 3×3 for energies, which are extrapolated from a Gaussian smearing of 0.2 eV. Each energy had a search for lower electronic states. rev-vdW-DF2's also tested for a magnet, and the other methods have spin only where it found one. In a bond or a structure the slab's atoms are marked (s) and the layer's (l), and z is from the slab's highest atom under the layer alone. Atoms count as bonded within 1.22 times the sum of their covalent radii plus 0.1 Å, and hollows of different stacking aren't told apart. Wavenumbers are with the slab held still, so by the reduced mass the stretch of a bond to one of its atoms is too low, by up to about half where that atom is much the lighter. The layer is held still too, so the stretch of a heavy atom's bond to one of its light atoms can be several times too low. The layer serves as the surface. Its atoms stay near their places in the lowest arrangement found in which all touch the slab, and none of the slab's moves by over about 1.8 Å. Each energy is taken against that layer alone. Whatever the equation names is added to the whole layer. Whether such a layer would form, or last at a process's temperature, isn't tested here.", "the_layer_alone_in_rev-vdW-DF2": {"copies_by_their_bonds": {"Si to 1 Si": 10, "Si to 1 Mo and 2 Si": 5, "Si to 1 Mo and 3 Si": 2, "no bond to the slab": 2, "Si to 1 Mo and 1 Si": 1, "Si to 1 Mo and 4 Si": 1}, "contacts_of_bonding_length_between_copies": {"Si–Si": 33}, "it_rebuilds_the_face": "It moves atoms of the slab by up to about 1.6 Å."}, "known_errors": ["Against 9 binding energies of H, O and small molecules on Ru, Rh and Ir, derived from measurements, the mean absolute error was 0.33 eV (29% of the mean size) in rev-vdW-DF2, 0.49 (43%) in r²SCAN+rVV10, 0.33 (29%) in optB88-vdW and 0.29 (25%) in RPBE. In rev-vdW-DF2, all of them were too strong. RPBE's error is mostly that of NH₃ and two alkanes, which it binds too weakly or not at all. In rev-vdW-DF2, 7 differences between them of over 0.2 eV (0.61 on average) were 25% off, and 100% had the right sign. So rev-vdW-DF2 missed our pass mark (0.2 eV and 25%, with differences under 50% off and 85% right in sign). Trends between faces are barely tested. No measured case had a halogen, a precursor or a large ligand, or was on Mo or a compound.", "That check is of clean faces. Among spectators only two values were checked, water's binding among O on Ru and CO's barrier to burning among O on Rh (with 0.44 of a layer, against the measured 0.5), and the mean absolute error was 0.18 eV (20% of the mean size) in rev-vdW-DF2, 0.33 (37%) in r²SCAN+rVV10, 0.18 (21%) in optB88-vdW and 0.27 (30%) in RPBE. These are too few for a pass.", "A lower arrangement may exist. A fragment that is no step's reactant has seldom had such a start.", "Of 161 random states and tops on covered faces, a search twice as long from another seed found one lower by over 0.1 eV for 29 (18%), by 1.12 eV at most, and only a higher one for 25. It found one for 1 of the 2 that had none.", "In 14 random cases with no spin in the narrower cells, VASP's r²SCAN+rVV10 gave the saddles' heights over their two ends within 0.008 eV of this program's on average (1.0% of their mean size), and 0.04 eV at worst."], "search": "The learned potential PET-MAD relaxed 40 starts, and then 16 changes to the lowest. Another learned potential relaxed the lowest again, with more starts. DFT relaxed 5 of the proposed structures.", "reaction": "SiH4(g) + HI(g) → SiH2I* + 1.5 H2(g)", "its_energy_eV": {"covered": {"rev-vdW-DF2": -1.81, "r²SCAN+rVV10": -1.92, "optB88-vdW": -1.88, "RPBE": -1.16, "range": "0.76 eV, 45% of their mean size (0.11 eV without RPBE)", "signs": "agree"}, "clean": {"rev-vdW-DF2": -1.71, "r²SCAN+rVV10": -1.82, "optB88-vdW": -1.77, "RPBE": -1.13}}, "rise_from_the_clean_face_eV": {"rev-vdW-DF2": -0.09, "r²SCAN+rVV10": -0.09, "optB88-vdW": -0.1, "RPBE": -0.04, "range": "0.06 eV, of values near zero (0.01 eV without RPBE)", "signs": "agree"}, "in_rev-vdW-DF2": {"bonded": "Si to 1 Si", "bonded_on_the_clean_face": "Si to 1 Si", "bonds_to_the_slab_Å": {"Si1–Si(l)": [2.34]}, "own_bonds_Å": {"Si1–H2": 1.49, "Si1–H3": 1.49, "Si1–I4": 2.5}, "bader_charge_e": -0.1, "bader_charges_e": {"Si1": 1.67, "H2": -0.63, "H3": -0.63, "I4": -0.51}, "work_function_eV": {"the_layer_alone": 4.62, "with_it": 4.42}, "wavenumbers_cm-1": "15 27 58 59 288 324 429 586 682 897 2132 2152", "structure_Å": "Si1 0.00 0.00 5.28; H2 0.96 -0.89 6.00; H3 -1.16 0.29 6.17; I4 1.17 2.17 4.88; Si(l) -0.53 -0.60 3.08"}, "doubts": ["Some of these results are doubtful; see the notes after them."], "notes_on_the_results": {"doubts": ["SiH2I* moves distant atoms of the slab or the layer by up to 0.58 Å, so its energy may include a change of the face itself."]}, "run_times": ["a search for a fragment's layers with the learned potential PET-MAD (113 atoms): 2,237 s on 16 vCPUs (AMD EPYC).", "anneals by molecular dynamics, and relaxations with a learned potential, and not DFT (105 atoms): 147 s on one shared H100.", "relaxations with a learned potential, and not DFT, 2 runs (105 to 109 atoms): 1 to 15 s each on one shared H100.", "rev-vdW-DF2 relaxation of a slab in our DFT code, 10 runs (105 to 109 atoms): 83 to 240 s each on 16 vCPUs (AMD EPYC, Intel Xeon).", "rev-vdW-DF2 single point on a slab in our DFT code, with a search for lower electronic states, 6 runs (105 to 109 atoms): 18 to 749 s each on 16 vCPUs (AMD EPYC, Intel Xeon).", "a search for a fragment's poses with the learned potential PET-MAD (109 atoms): 248 s on 16 vCPUs (Intel Xeon).", "r²SCAN+rVV10 single point on a slab in our DFT code, with a search for lower electronic states, 3 runs (105 to 109 atoms): 176 to 304 s each on 16 vCPUs (AMD EPYC, Intel Xeon).", "optB88-vdW single point on a slab in our DFT code, with a search for lower electronic states, 3 runs (105 to 109 atoms): 37 to 121 s each on 16 vCPUs (AMD EPYC, Intel Xeon).", "RPBE single point on a slab in our DFT code, with a search for lower electronic states, 3 runs (105 to 109 atoms): 45 to 80 s each on 16 vCPUs (Intel Xeon).", "rev-vdW-DF2 force constants of an adsorbate by finite differences in our DFT code (109 atoms): 384 s on 16 vCPUs (Intel Xeon)."]}